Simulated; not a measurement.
{"formula": "Ag2Bi2O2SeS", "space_group": "P4mm", "property": "dielectric response", "method": {"name": "r²SCAN perturbation theory, at 0 K", "program": "dft", "known_error": "In our tests of r²SCAN on salts of Pb or Bi, without spin–orbit coupling, the electronic permittivity was typically 26% too low where it was over 10 (6 crystals)."}, "notes": ["r²SCAN can greatly overstate the polar distortion of a salt of Pb or Bi, and the frequencies and the static permittivity may then be well off.", "The indices and the reflectance, at normal incidence, hold well below the gap and above the vibrations, and the polarisability is by Clausius and Mossotti's relation. A single permittivity is a mean over directions, and the single index and the reflectance follow from the mean electronic permittivity. The principal indices are listed lowest first, and the birefringence is their spread.", "Tensors have x along a and y in the plane of a and b, and a Born tensor is that of the atom at its site's listed position, with a row for each direction of the field. An element's sites are numbered in the structure's order.", "The listed frequencies are harmonic, at Γ and transverse, with each degenerate set given once. Stability away from Γ wasn't calculated.", "The remaining notes are on the crystal's structure and ground state.", "The ground state's two gaps alone don't show whether spin–orbit coupling has inverted the bands.", "r²SCAN puts Cu's and Ag's filled d levels too high, so such a compound's gap is typically 0.6 to 1.1 eV too narrow, and can close.", "With spin–orbit coupling a gap in r²SCAN is usually too narrow, unless the bands are inverted, so it needn't be nearer the real one than the gap without."], "caution": "Some of these results are doubtful; see the notes after them.", "values": {"static_permittivity": null, "electronic_permittivity": 10.4, "ionic_permittivity": null, "refractive_index": 3.22, "principal_refractive_indices": [3.1, 3.276, 3.276], "birefringence": 0.176, "reflectance_below_the_gap": 0.277, "electronic_polarisability_Å3_per_formula_unit": 26.7, "static_permittivity_tensor": null, "electronic_permittivity_tensor": [[10.7, 0, 0], [0, 10.7, 0], [0, 0, 9.61]], "born_charges_e": [{"site": "Ag", "mean": 1.3, "tensor": [[1.25, 0, 0], [0, 1.26, 0], [0, 0, 1.39]]}, {"site": "Bi1", "mean": 5.86, "tensor": [[6.1, 0, 0], [0, 6.1, 0], [0, 0, 5.38]]}, {"site": "Bi2", "mean": 5.99, "tensor": [[6.39, 0, 0], [0, 6.39, 0], [0, 0, 5.18]]}, {"site": "O", "mean": -3.98, "tensor": [[-3.97, 0, 0], [0, -4.15, 0], [0, 0, -3.83]]}, {"site": "Se", "mean": -3.18, "tensor": [[-3.43, 0, 0], [0, -3.43, 0], [0, 0, -2.67]]}, {"site": "S", "mean": -3.31, "tensor": [[-3.46, 0, 0], [0, -3.46, 0], [0, 0, -3.01]]}], "infrared_active_frequencies_cm-1": [9, 32, 54, 79, 113, 138, 150, 151, 222, 249, 406, 428], "permittivity_that_each_adds": null, "other_optical_frequencies_cm-1": [58, 361], "highest_polar_longitudinal_frequency_cm-1": 494}, "structure": {"cell": {"a": 3.967, "c": 9.389}, "sites": [["Ag", "2c", 0.5, 0, 0], ["Bi", "1a", 0, 0, 0.356], ["Bi", "1b", 0.5, 0.5, 0.6194], ["O", "2c", 0.5, 0, 0.4865], ["Se", "1a", 0, 0, 0.7914], ["S", "1b", 0.5, 0.5, 0.1914]], "relaxed_in": "r²SCAN", "starting_structure": "a calculated one from the Open Quantum Materials Database"}, "ground_state": {"method": "r²SCAN", "program": "dft", "energy_above_hull_meV_per_atom": 6, "magnetic_order": "none"}, "notes_on_the_results": {"notes": ["The least direct gap is only 1.04 eV in r²SCAN, whose gaps are usually too narrow, and spin–orbit coupling is left out, so the electronic permittivity and the figures that follow from it may be far off.", "The static permittivity is too unsure to count as a result. A polar vibration, at 9 cm⁻¹, is too near zero to tell whether the crystal would distort, since for such a vibration a real frequency under 21 cm⁻¹ can't be told from an imaginary one. As calculated, the static permittivity would be 5339 in the plane of a and b and 29.9 along c, with a mean of 3570. The polar vibrations' mean frequency, weighted by what each adds and taken over inverse squares, is only roughly 9 cm⁻¹.", "The lowest optical vibration's kinetic energy is 42% Se, 29% Bi and 26% S, and the highest one's 89% O.", "The stiffness against its softest strain is too small, or too uncertain, to tell whether the structure is mechanically stable.", "Spin–orbit coupling may invert the bands, and these values, which leave it out, could then be far off."]}, "run_times": {"this_property": ["r²SCAN DFPT Γ-point phonons, permittivity and Born charges with their ground state (8 atoms, 144 k-points, further k-points of its own for the field's response): 77 s on 16 vCPUs (Intel Xeon).", "r²SCAN DFPT Γ-point phonons with their ground state (8 atoms, 588 k-points): 76 s on 16 vCPUs (Intel Xeon).", "Together these used 41 vCPU-minutes."]}}